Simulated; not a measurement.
{"material": "amorphous SiO₂/largely crystalline HfO₂ with an oxide layer of 75% Mo and 25% Sc", "family": "dipole layers between amorphous silica and largely crystalline hafnia", "design": {"dopant": "Sc", "codopant": "Mo", "share": 75}, "added_cations_1e14_per_cm2": {"Mo": 5.44, "Sc": 1.81}, "method": "Learned potentials made this structure. NEP89 quenched the two films, and PET-MAD relaxed them, and then, with every mass set to 25 u, melted the middle of the stack at 5000 K, held it at 3200 K for 4.5 ps, cooled it to 1400 K in 9 ps and then to 100 K, and relaxed it. r²SCAN in our DFT code at 500 eV (PAW, Γ point, dipole correction) then relaxed it for up to 12 steps, towards 0.12 eV/Å. Atoms tagged 0 stayed where the potentials put them, and those tagged 2 moved as one body. The undoped stacks' and crystalline oxides' values were calculated beforehand in our DFT code, with the same PAW files. A threshold shift is the vacuum step of a blank, which is the same stack with a layer of HfO₂, less this stack's.", "check_against_measurements": {"summary": "This method missed its check against measured shifts twice. At first, against the stack with no layer, only three of La, Al, Y, Mg and Sc had the right sign, where four were asked. The blank was brought in after that, and Ti, Ta, Sr and three lanthanides were tried, the last with Y standing in for them in the melt. Differences between layers were then 0.32 V off (root mean square), where 0.25 was allowed and predicting no change gives 0.44. Against the blank, ten of the 11 shifts were too negative, and two of the three measured as positive weren't reproduced. The most negative shift was about twice the largest reported for it, and for the four new elements with negative measured shifts, differences were no better than predicting none. So the check supports a large change's direction, and not its size. Most measured doses are unknown, and two values are inferred from abstracts. The other elements, and the gap, thickness and energy, are unchecked.", "properties": {"threshold shift": {"bar": "missed, with differences between layers 0.32 V off, where 0.25 was allowed and predicting no change gives 0.44, and two of three measured positive shifts not reproduced", "least_change_taken_as_resolved": "0.75 V"}}}, "limits": "There is no silicon channel, gate metal or fixed charge, and the layer was put at the interface by hand. The potentials have no explicit long-range electrostatics. PET-MAD's energies favour large dipoles more than r²SCAN's do, so it probably exaggerates differences between layers. The slab's free faces can set its gap. The melt's height is fixed by an assumed volume for each oxide, which the added thickness mostly repeats.", "zero_of_the_shifts": "The blank only adds HfO₂ to HfO₂, which should shift nothing, yet its vacuum step lies 0.26 ± 0.05 V from that of the stack with no layer, for an unknown cause. So the zero of these shifts is unsure by about that much, and those from the blank were mostly more negative than the measured ones. This layer's mean shift is negative from the blank and positive from the stack with no layer, so the calculation doesn't show which way it moves a threshold.", "cells": 127, "threshold_shift_V": {"mean": -0.142, "standard_error": 0.07}, "added_thickness_angstrom": {"mean": 3.922, "standard_error": 0.025}, "slab_gap_r2SCAN_plus_HSE06_opening_eV": {"mean": 3.208, "standard_error": 0.049}, "energy_per_cation_from_crystalline_oxide_eV": {"mean": -0.097, "standard_error": 0.039}, "single_cells_shifts_V": [0.46, -0.64, 0.24, -0.49, 0.01, 0.52, -0.2, -1.76, 0.02, -0.02, -0.02, -0.64, -0.83, -0.9, -0.54, -0.43, -1.13, -0.43, 0.96, -0.16, 0.5, -1.67, -0.07, -0.65, -0.51, 0.38, -0.82, -0.4, -1.15, -0.88, 1.48, 0.52, -0.51, 0.03, -0.79, -0.05, 0.37, -0.71, 0.9, -0.08, 0.81, 1.04, -1.39, -0.95, 1.01, -0.54, 1.25, -1.3, -0.17, 0.01, -0.07, -0.61, -0.69, -0.9, 0.28, 0.36, 0.86, -0.81, 1.03, -0.86, 0.42, -0.64, 0.16, -0.27, -0.53, 0.36, 1.59, -0.82, -0.65, 0.21, -0.2, 0.27, 0.73, 1.54, -1.7, -1.36, 0.62, -1.18, -0.06, -0.8, 0.03, 1.07, 0.39, 0.12, 0.23, -0.6, 1.73, -1.61, -0.94, -1.43, -0.61, -0.04, -0.62, 0.72, 1.27, -0.87, 1.04, 0.57, -1.83, -1.34, 0.8, 0.72, -0.13, 0.21, -0.15, 0.55, -0.63, 1.49, -1.12, 0.36, 0.03, -0.7, -0.04, -0.72, 0.26, 0.22, -0.94, -0.6, 0.51, -0.68, -0.22, 0.66, -0.64, 0.16, -0.35, 0.52, -0.87], "report": "Means over 127 cells, each ± its standard error. Learned potentials melted, quenched and relaxed them, and r²SCAN relaxed their middles further.\nLeft out: 1 because the gap was under 0.2 eV.\nThreshold shift from the blank: −0.14 ± 0.07 V. Single cells scatter by 0.79 V, with quartiles of −0.69, −0.13 and +0.38 V.\nThat is a dipole of −0.05 ± 0.03 D for each added cation, counted positive where the hafnia's side is positive.\nFrom the stack with no layer, the shift would be +0.12 ± 0.07 V. The check against measurements didn't settle which zero is better. The two zeros give opposite signs here.\nFormal ionic charges on the same atoms, with no electronic screening, would give +1.51 ± 0.44 V from the blank.\nIn 4 of the cells, HSE06 at fixed atoms moves the shift by −0.04 ± 0.01 V. That isn't included.\nNo measured shift was compared for Mo.\nMeasured with Sc alone, in other stacks: −0.05 V for a whole film of its oxide, with fixed charge taken out (Adachi et al., ECS Transactions 11(4), 157, 2007).\nMo: effective coordination number 4.0, with Mo–O bonds of 1.79 Å. Of its oxygens, 13% also bind Si and 49% Hf. Its depths have a standard deviation of 1.8 Å.\nSc: effective coordination number 4.9, with Sc–O bonds of 2.07 Å. Of its oxygens, 19% also bind Si and 50% Hf. Its depths have a standard deviation of 2.5 Å.\nAgainst the stack with no layer, Si–O–Si bridges change by +1.2 ± 0.2 a cell, and oxygens on just one Si by −2.3 ± 0.3. Against the blank, whose HfO₂ itself opens about two bridges, they change by +3.3 ± 0.2 and −6.4 ± 0.3.\nThickness added to the stack with no layer: +3.92 ± 0.03 Å. The melt was held 3.68 Å taller, by an assumed 50.8 Å³ for each added cation with its oxygen, so this thickness mostly repeats an input.\nGap of the whole slab: 3.21 ± 0.05 eV, against 5.09 in the blank. It is r²SCAN's mean of 2.15 eV, plus the 1.05 eV that HSE06 adds in 4 of the cells.\nIn r²SCAN the highest filled state lies 95% on O, with 45% in the two unmelted outer layers. In r²SCAN the lowest empty state lies 59% on Mo, 38% on O, with 0% in the two unmelted outer layers. A state's shares are as our DFT code divides it among the atoms, and another division would give other shares.\nEnergy to take in a cation from MoO₃ (space group 52, relaxed in r²SCAN in VASP) and Sc₂O₃ (space group 206, relaxed in r²SCAN in VASP): −0.10 ± 0.04 eV. It includes what the fast quench leaves in the glass.\nr²SCAN's root mean square force on the melted atoms was 0.20 eV/Å before it relaxed them. The largest force left in a cell has a median of 0.10 eV/Å, and is at most 1.78.", "run_times": ["melt and quench of 2 cells with the learned potential PET-MAD, 64 runs (173 atoms): 3,276 to 6,754 s each on 4 vCPUs (AMD EPYC).", "r²SCAN relaxation in our DFT code, 128 runs (173 atoms): 110 to 1,056 s each on 16 vCPUs (AMD EPYC, Intel Xeon).", "HSE06 single point in our DFT code, 4 runs (173 atoms): 512 to 878 s each on 16 vCPUs (AMD EPYC, Intel Xeon)."]}